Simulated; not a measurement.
{"formula": "Na2Cd2PoO6", "space_group": "C2/m", "property": "spin–orbit splittings at the band edges", "method": {"name": "r²SCAN with spin–orbit coupling", "program": "dft", "known_error": "In our tests on 11 semiconductors with no atom heavier than tellurium, r²SCAN's split-off energies were typically 5% under the measured ones (in Carrier and Wei, arXiv:cond-mat/0403409), while its gaps are usually too narrow, and its spin splittings have had only one test against measurement (Sakano et al., arXiv:1205.3005)."}, "notes": ["The bands, and so the gap, were made self-consistent with spin–orbit coupling, with no atom moved.", "The crystal has an inversion, which with time reversal keeps every level twofold, so no band's spins are split.", "Coordinates of k are in the reciprocal axes of the conventional cell.", "The remaining notes are on the crystal's structure and ground state.", "Nearly all the compounds of Po from which the hull is built are copies of like elements' compounds, so a missing competing phase is likelier than usual.", "The gap of an oxide of Zn, Cd, In or tetravalent Sn in r²SCAN is often half the real one."], "values": {"r²SCAN_gap_without_the_coupling_eV": 1.2, "r²SCAN_gap_with_the_coupling_eV": 1.22, "valence_top_at": "zone-boundary point k = (0, 1, 0)", "conduction_bottom_at": "Γ", "valence_spin_splitting_meV": 0, "valence_spin_splitting_coefficient_α_eV_Å": 0, "conduction_spin_splitting_meV": 0, "conduction_spin_splitting_coefficient_α_eV_Å": 0}, "structure": {"cell": {"a": 5.864, "b": 9.744, "c": 5.848, "beta": 110.48}, "sites": [["Na", "4g", 0, 0.1765, 0], ["Cd", "4h", 0, 0.3383, 0.5], ["Po", "2c", 0, 0, 0.5], ["O", "4i", 0.2179, 0, 0.2907], ["O", "8j", 0.2151, 0.1543, 0.7118]], "relaxed_in": "r²SCAN", "starting_structure": "a guess, made by putting other elements into another crystal's structure, with its cell estimated from like compounds, by learned potentials and a fit to DFT's volumes"}, "ground_state": {"method": "r²SCAN", "program": "dft", "energy_above_hull_meV_per_atom": 12, "magnetic_order": "none"}, "notes_on_the_results": {"notes": ["Without the coupling, neither edge is a threefold level that lies clear of the other bands, so no split-off energy is given."]}, "run_times": {"this_property": ["r²SCAN+SOC single point with band energies (11 atoms, 63 k-points, with a search for the band edges over many further k-points): 3.2 min on 16 vCPUs (Intel Xeon)."]}}